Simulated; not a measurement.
{"formula": "RhSbS3", "space_group": "P2_1/m", "property": "effective masses", "method": {"name": "r²SCAN+rVV10 without spin–orbit coupling or phonons, as the bare bands' conductivity masses, averaged over each edge's carriers at 300 K", "program": "The DFT code and BoltzTraP2 26.3.1", "known_error": "Our tests don't cover masses that fail their checks, or that are from a gap under 0.1 eV."}, "caution": "Some of these results are doubtful; see the notes after them.", "values": {"electron_mass_mₑ": null, "hole_mass_mₑ": null}, "structure": {"cell": {"a": 6.323, "b": 3.637, "c": 8.96, "beta": 90.41}, "sites": [["Rh", "2e", 0.0804, 0.25, 0.3339], ["Sb", "2e", 0.4143, 0.25, 0.6999], ["S", "2e", 0.0632, 0.25, 0.8185], ["S", "2e", 0.3911, 0.25, 0.1613], ["S", "2e", 0.8066, 0.25, 0.5119]], "relaxed_in": "r²SCAN+rVV10", "starting_structure": "a calculated one from the Alexandria database"}, "ground_state": {"method": "r²SCAN+rVV10", "program": "dft", "energy_above_hull_meV_per_atom": 100, "magnetic_order": "none"}, "notes_on_the_results": {"notes": ["Carrier masses, by BoltzTraP2 on the DFT code's bands in r²SCAN+rVV10 without spin–orbit coupling, whose gap is 0.08 eV. They are averaged over the carriers in all of a band edge's valleys at 300 K, with one relaxation time. Below, k is in the reciprocal axes of the conventional cell. The figures in these notes are only a guide, and aren't given as values.", "Electrons, whose edge lies at a point near k = (0, 0.29, 0.5): 0.40 mₑ at 9° from the normal to the bc plane, 0.53 along b and 0.82 at 9° from c, with a harmonic mean of 0.53. Within the layers the mass runs from 0.40 mₑ along a to 0.53 along b, with a harmonic mean of 0.46. Their density-of-states mass, with all bands and valleys, is 0.93 mₑ. At the edge's own wavevector, the next band lies 0.15 eV higher. Among the states within 0.1 eV of the edge, that vertical distance falls to about 0.04 eV.", "Holes, whose edge lies at a point near k = (0, 0.03, 0.5): 0.48 mₑ at 14° from a, 0.75 along b and 0.97 at 14° from the normal to the ab plane, with a harmonic mean of 0.68. Within the layers the mass runs from 0.50 mₑ along a to 0.75 along b, with a harmonic mean of 0.60. Their density-of-states mass, with all bands and valleys, is 1.01 mₑ. At the edge's own wavevector, the next band lies 1.22 eV lower. Among the states within 0.1 eV of the edge, that vertical distance falls to about 1.10 eV.", "With a gap under 0.1 eV the masses are unsure, since a slight error in the levels could close it, or change a light mass greatly.", "The remaining notes are on the crystal's structure and ground state.", "Another structure of this formula, one from Alexandria in space group Pnma, lies 96 meV per atom below the crystal.", "In r²SCAN+rVV10, a gap as narrow as this crystal's is often half the real one, or less."]}, "run_times": {"this_property": ["r²SCAN+rVV10 single point with band energies, 5 runs (10 atoms, 120 k-points): from 9 s (bands at 263 k-points) to 21 s (bands at 80 k-points) on 16 vCPUs, summing to 65 s.", "r²SCAN+rVV10 single point with band energies (10 atoms, 120 k-points, bands at 2 k-points): 11 s on 4 vCPUs (AMD EPYC).", "BoltzTraP2, band interpolation and Boltzmann transport (10 atoms, 3 bands, 582 irreducible k-points): 7 s on 4 vCPUs (AMD EPYC).", "Together these used 19 vCPU-minutes."]}}